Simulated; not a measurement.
{"formula": "Ni3Pt", "space_group": "Pm-3m", "property": "dilute substitutional solute", "of": {"solute": "Co"}, "method": {"name": "r²SCAN supercell, relaxed in a fixed cell and corrected for its strain", "program": "dft", "known_error": "In pure non-magnetic metals, plain r²SCAN missed 22 measured heats of solution by 0.13 eV on average and up to 0.5, 32 changes of volume by 0.6 Å³ and up to 3.8, with transition metals' the worst, and 18 bindings with a vacancy by 0.07 eV and up to 0.2, and all three heats at saturation were 0.3 to 0.7 eV too high; no compound was checked; no magnet was checked in this functional."}, "notes": ["One atom of Co took the place of one of Ni or Pt in a ferromagnetic supercell of 64 atoms that repeats every 10.2 Å, and the atoms were relaxed in the fixed cell. Each of two unlike sites was calculated.", "No site between the atoms was calculated. Each relaxation kept its starting symmetry, so a lower form with less would have been missed. Zero-point motion and the entropy of vibrations are left out.", "The values leave out spin–orbit coupling.", "The remaining notes are on the crystal's structure and ground state.", "r²SCAN can give a metal moments that are too large, or that the real one lacks, and can choose the wrong order."], "structure": {"cell": {"a": 3.623}, "sites": [["Ni", "3c", 0, 0.5, 0.5], ["Pt", "1a", 0, 0, 0]], "relaxed_in": "r²SCAN", "starting_structure": "a calculated one from the Materials Project"}, "values": {"replaces": "Ni", "heat_of_solution_from_its_element_eV": -0.13, "chemical_potential_of_the_replaced_atom_for_that_heat_from_its_element_eV": -0.05, "heat_of_solution_at_saturation_eV": -0.02, "change_of_volume_Å3_per_solute_atom": 0.4, "solute_moment_μB": 2.1}, "ground_state": {"method": "r²SCAN", "program": "dft", "energy_above_hull_meV_per_atom": 0, "magnetic_order": "ferromagnetic"}, "notes_on_the_results": {"notes": ["Its heat of solution on Ni is −0.13 eV, counted from ferromagnetic fcc Co (space group Fm-3m, lower in r²SCAN than its usual form), so dissolving it gives off heat. That is for the growth of the host that favours the solute most, with a chemical potential, counted from the element at 0 K, of −0.05 eV for Ni, in equilibrium with solid NiPt from the Materials Project. It would be 0.01 eV on Pt, in the growth that favours each. So those differences aren't site preferences. In a growth in which the host is poorest in Ni, the Co prefers the site of Ni to that of Pt by 0.27 eV. In a growth in which the host is poorest in Pt, the Co prefers the site of Ni to that of Pt by 0.09 eV. At saturation the heat on Ni is −0.02 eV, with chemical potentials, counted from the elements at 0 K, of −0.05 eV for Co and 0.00 eV for Ni, in equilibrium with solid Co₂NiPt from our own calculations. That heat depends on how stable solid Co₂NiPt really is, for which only a predicted structure was used. With little or no cost even then, it may dissolve far beyond the dilute limit, or form a compound that isn't listed. r²SCAN puts the magnetic metal Co too low in energy beside many of its compounds, so a heat that is counted from it may be some tenths of an eV too high, above all where the solute loses its moment.", "Relaxing moves the nearest atoms: 8 Ni by 0.01 Å inwards on average; 4 Pt by under 0.01 Å on average. By the cell's stress and the host's bulk modulus, each atom of Co would swell the crystal by 0.4 Å³, or 3% of a mean atom's volume. The Co has a moment of 2.14 μB, along the host's. It changes the crystal's net moment by +1.12 μB."]}, "run_times": {"this_property": ["Choice of a supercell: 4 s on 16 vCPUs (AMD EPYC).", "r²SCAN single point, 3 runs (4 atoms, 3,456 k-points, spin-polarised): 12 to 16 s each on 4 vCPUs (AMD EPYC), summing to 44 s.", "r²SCAN single point, 6 runs (64 atoms, spin-polarised): from 55 s (3×3×3 k-mesh) to 5.0 min (6×6×6 k-mesh) on 16 vCPUs (AMD EPYC), summing to 14 min.", "r²SCAN relaxation in a fixed cell, 4 runs (64 atoms, 3×3×3 k-mesh, spin-polarised): from 64 s to 2.6 min (both of those: 4 steps) on 16 vCPUs (AMD EPYC), summing to 6.8 min.", "Together these used 5.6 vCPU-hours.", "Its runs, timed or not, include those on the perfect crystal, but not any shared ones behind its elements' energies and its competing phases."]}}